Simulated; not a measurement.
{"formula": "EuLuCuS3", "space_group": "Cmcm", "property": "electric field gradients and quadrupole couplings", "method": {"name": "r²SCAN", "program": "dft", "known_error": "In our tests on 74 crystals, none a known magnet or with a U, 83 quadrupole couplings lay typically 10% from the measured ones, but small ones can be far off, and in four salts with nearly degenerate d orbitals Fe's Mössbauer splittings were mostly 1.6 to 3 times too large."}, "notes": ["The gradients are for atoms at rest. Vzz is the tensor's principal value of largest size. A coupling is the size of eQVzz/h, for the isotope's tabulated quadrupole moment Q (Stone, IAEA, INDC(NDS)-0833, 2021). A site's number counts its element's sites in the structure's order.", "Spin–orbit coupling is left out, which can move the gradients at and beside Eu and Lu. In our tests it moved some heavy elements' by next to nothing, and Bi's in Bi₂Se₃ by over half.", "We haven't compared a gradient at Eu with measurement, so the known error doesn't cover it.", "The gradients are those of the magnetic state, whose order, uneven filling of the orbitals or slight distortion can give a site a gradient or an asymmetry that the structure's symmetry forbids. Where it makes a site's atoms differ, the largest is given. An NQR line leaves out the hyperfine field of that order, which would split it.", "The remaining notes are on the crystal's structure and ground state.", "r²SCAN can make the volume of a compound of divalent Eu 5% too small.", "r²SCAN puts europium's filled 4f states too high, so the real gap may be much wider than r²SCAN's.", "r²SCAN can choose the wrong magnetic order, or give one to a crystal that really has none."], "caution": "Some of these results are doubtful; see the notes after them.", "values": {"sites": {"Eu": {"Vzz_1e21_V_per_m2": 4.96, "asymmetry": 0.97, "isotope": "151Eu", "quadrupole_coupling_size_MHz": 108, "highest_NQR_line_MHz": 28.8}, "Lu": {"Vzz_1e21_V_per_m2": -2.79, "asymmetry": 0.82, "isotope": "175Lu", "quadrupole_coupling_size_MHz": 236, "highest_NQR_line_MHz": 46.8}, "Cu": {"Vzz_1e21_V_per_m2": 1.26, "asymmetry": 0.69, "Vzz_axis": "along a", "isotope": "63Cu", "quadrupole_coupling_size_MHz": 6.72, "highest_NQR_line_MHz": 3.61}, "S1": {"Vzz_1e21_V_per_m2": -3.5, "asymmetry": 0.95, "isotope": "33S", "quadrupole_coupling_size_MHz": 5.87, "highest_NQR_line_MHz": 3.35}, "S2": {"Vzz_1e21_V_per_m2": 3.86, "asymmetry": 0.07, "isotope": "33S", "quadrupole_coupling_size_MHz": 6.48, "highest_NQR_line_MHz": 3.24}}}, "structure": {"cell": {"a": 3.863, "b": 12.779, "c": 9.981}, "sites": [["Eu", "4c", 0, 0.2504, 0.25], ["Lu", "4a", 0, 0, 0], ["Cu", "4c", 0, 0.5269, 0.25], ["S", "4c", 0, 0.9225, 0.25], ["S", "8f", 0, 0.3631, 0.5664]], "relaxed_in": "r²SCAN", "starting_structure": "a calculated one from the Materials Project"}, "ground_state": {"method": "r²SCAN", "program": "dft", "energy_above_hull_meV_per_atom": 0, "magnetic_order": "ferromagnetic", "kind_of_order_is_decided_in_this_method": false}, "notes_on_the_results": {"notes": ["By Löwdin's projections, Cu's d orbitals hold 9.76 electrons, and dxy + dx²−y² − (dxz + dyz)/2 − dz² is −0.01, with z along the axis of Vzz. These counts move charge from anions to cations, so they compare only between sites with like neighbours, and to about 0.03 electron. A positive imbalance makes Vzz more positive, but uneven p orbitals, which aren't counted, often outweigh it.", "Where the asymmetry is near 1, Vzz's sign and axis say little.", "The remaining notes are on the crystal's structure and ground state.", "The magnetic order is undecided, since the lowest states are too close to rank with confidence."]}, "run_times": {"this_property": ["r²SCAN single point with electric field gradients (12 atoms, 160 k-points, spin-polarised): 51 s on 4 vCPUs (AMD EPYC).", "r²SCAN single point (12 atoms, 160 k-points, spin-polarised): 3.0 min on 4 vCPUs (Intel Xeon).", "Together these used 15 vCPU-minutes."]}}